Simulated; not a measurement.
{"formula": "Tb3Mn3Ga2Si", "space_group": "P-62m", "property": "relaxed structure and formation energy", "method": {"name": "r²SCAN", "program": "our DFT code", "known_error": "On magnetic metals in our tests, it missed measured formation enthalpies by 0.08 eV per atom and volumes by 2% on average. Its competing phases and elements may have used one too. Put on one zero, their energies agreed within 0.13 meV per atom in nine of ten, but about one magnetic run in fifty ended in another state."}, "notes": ["A learned potential took the relaxation's first steps, and DFT finished it. No distortion of lower symmetry was looked for, except any that an order of spins or orbitals brings, so the crystal may be unstable against one.", "The hull is built from a list of measured and predicted phases of these elements, in the same method. Most of those were relaxed by a learned potential and then loosely by DFT, which in a few left the potential's cell as it was.", "The states at the Fermi level are averaged over about 0.1 eV.", "Tb is calculated as trivalent, with its 4f electrons held in the core, so their moment and levels are left out. Its PAW file is pslibrary's, regenerated with an added f projector that was set by agreement with VASP.", "Holding 4f in the core leaves false steps in formation energy from one lanthanide to the next. The energy above the hull mostly cancels these steps. A frozen 4f shell overstates the lanthanides' contraction. In our r²SCAN tests against measured cells, insulators' volumes were typically 2% too large with Pr or Nd and 1 to 2% too small with Dy to Tm, against 0.5% too large with Y, La or Lu.", "r²SCAN can give a metal moments that are too large, or that the real one lacks, and can choose the wrong order.", "r²SCAN's large moments on Mn made several metals' volumes over 5% too large in our tests."], "caution": "Some of these results are doubtful; see the notes after them.", "values": {"formation_energy_eV_per_atom": -0.539, "energy_above_hull_meV_per_atom": 30, "band_gap_eV": 0.0, "states_at_fermi_level_per_eV_per_atom": 0.46, "unenhanced_sommerfeld_coefficient_mJ_per_K2_per_mol_of_atoms": 1.09, "density_g_per_cm3": 7.39, "volume_Å3_per_atom": 20.21, "magnetic_order_without_4f_moments": "antiferromagnetic", "kind_of_order_is_decided_in_this_method": true, "net_moment_without_4f_moments_μB_per_formula_unit": 0.0, "dimensions_of_bonding": 3, "is_polar": false, "nearest_neighbours_Å": {"Mn–Si": 2.64, "Mn–Ga": 2.81, "Tb–Si": 2.96}, "neighbours": {"Tb": "1 Si at 2.96 Å, 4 Ga at 2.98 Å, 6 Mn (2 at 3.26 and 4 at 3.30 Å) and 4 Tb at 3.70 Å", "Mn": "2 Si at 2.64 Å, 2 Ga at 2.81 Å, 2 Mn at 2.83 Å and 6 Tb (2 at 3.26 and 4 at 3.30 Å)", "Ga": "3 Mn at 2.81 Å and 6 Tb at 2.98 Å", "Si": "6 Mn at 2.64 Å and 3 Tb at 2.96 Å"}, "lowest_mixture_of_other_formulas": [{"formula": "TbMnGa", "space_group": "Pnma", "share_of_atoms": 0.667, "formation_energy_eV_per_atom": -0.51, "structure_is_by_analogy": true}, {"formula": "TbMnSi", "space_group": "Pnma", "share_of_atoms": 0.333, "formation_energy_eV_per_atom": -0.661, "structure_is_from": "the Materials Project"}], "energy_above_that_mixture_meV_per_atom": 21}, "measured": ["Measured: volume 20.09 Å³/atom (diffraction)."], "structure": {"cell": {"a": 7.107, "c": 4.157}, "sites": [["Tb", "3f", 0.4163, 0, 0], ["Mn", "3g", 0.7701, 0, 0.5], ["Ga", "2d", "1/3", "2/3", 0.5], ["Si", "1a", 0, 0, 0]], "relaxed_in": "r²SCAN", "before_relaxation": {"source": "a calculated one from the Materials Project", "space_group": "P-62m", "cell": {"a": 7.157, "c": 3.933}, "sites": [["Tb", "3f", 0.4038, 0, 0], ["Mn", "3g", 0.7803, 0, 0.5], ["Ga", "2d", "1/3", "2/3", 0.5], ["Si", "1a", 0, 0, 0]]}}, "notes_on_the_results": {"notes": ["The formation energy is relative to hcp Tb (taken without spin, though weak 5d moments would lower it by about 20 meV per atom), antiferromagnetic δ-Mn (lower in r²SCAN than its usual form), α-Ga and diamond Si.", "The crystal lies 30 meV per atom above another structure of this formula, one from the Materials Project in space group P-6. That structure has a formation energy of −0.569 eV per atom and 20.2 Å³ per atom, and is listed with 9 atoms in its primitive cell. On its own mesh of k-points, that structure's gap is zero in r²SCAN.", "A non-collinear magnetic order, of which none was calculated, is likely to be lower.", "In its magnetic order, a distortion strains the crystal by up to 0.7% and shifts atoms by up to 0.03 Å, which is averaged out in the structure that is given."]}, "run_times": {"relaxation_and_ground_state": ["The learned potential PET-OMat, first guess at the structure, which DFT may not use (9 atoms): 8 s on 4 vCPUs (AMD EPYC).", "Our DFT code, r²SCAN single point, 3 runs (9 atoms, spin-polarised): from 28 s (96 k-points) to 65 s (588 k-points) on 4 vCPUs (AMD EPYC), summing to 2.1 min.", "Our DFT code, r²SCAN single point, 10 runs (spin-polarised): from 13 s (9 atoms, 360 k-points, light settings) to 2.3 min (18 atoms, 288 k-points) on 16 vCPUs (AMD EPYC), summing to 6.3 min.", "Our DFT code, r²SCAN relaxation, 3 runs (spin-polarised): from 24 s (9 atoms, 225 k-points, 6 steps) to 72 s (18 atoms, 135 k-points, 6 steps) on 16 vCPUs (AMD EPYC), summing to 2.1 min.", "Our DFT code, r²SCAN single point with band energies (18 atoms, 288 k-points, bands at 182 k-points, spin-polarised): 3.4 min on 16 vCPUs (AMD EPYC).", "Together these used 3.3 vCPU-hours."]}}